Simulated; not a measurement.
{"formula": "MoRh3", "space_group": "P6_3/mmc", "property": "Raman spectrum", "method": {"name": "harmonic modes at Γ, from force constants by perturbation theory in r²SCAN", "program": "The DFT code, with our own scripts for the modes and their symmetries", "known_error": "In our tests on 8 metals, half of 23 measured Raman lines were met within 2.1%, but three were 13 to 15% off."}, "notes": ["The lines' areas aren't calculated.", "The k-points can move a metal's low modes far: in our tests a denser mesh raised one by half in one metal, and made a large imaginary one real in another."], "caution": "Some of these results are doubtful; see the notes after them.", "values": {"lines_allowed_by_symmetry": 5, "strongest_line_cm-1": null, "strongest_line_percent_of_area": null, "strongest_line_efficiency_1e-9_per_cm_per_sr": null, "total_efficiency_1e-9_per_cm_per_sr": null, "lines": [{"frequency_cm-1": 132, "symmetry": "E2g", "kinetic_energy_and_motion": "Mo 54%, Rh 46%"}, {"frequency_cm-1": 152, "symmetry": "E1g", "kinetic_energy_and_motion": "Rh 100%"}, {"frequency_cm-1": 179, "symmetry": "E2g", "kinetic_energy_and_motion": "Rh 65%, Mo 35%"}, {"frequency_cm-1": 217, "symmetry": "E2g", "kinetic_energy_and_motion": "Rh 89%"}, {"frequency_cm-1": 239, "symmetry": "A1g", "kinetic_energy_and_motion": "Rh 100%"}], "optical_modes_by_where_symmetry_allows_them": {"Raman": "A1g + E1g + 3E2g", "infrared": "A2u + 2E1u", "neither Raman nor infrared": "A2g + 2B1g + B1u + B2u + E2u"}}, "structure": {"cell": {"a": 5.46, "c": 4.337}, "sites": [["Mo", "2c", "1/3", "2/3", 0.25], ["Rh", "6h", 0.8331, 0.6662, 0.25]], "relaxed_in": "r²SCAN", "starting_structure": "a measured one from the Crystallography Open Database"}, "ground_state": {"method": "r²SCAN", "program": "dft", "energy_above_hull_meV_per_atom": 0, "magnetic_order": "none"}, "notes_on_the_results": {"notes": ["In r²SCAN the crystal has no gap, so any laser would be in resonance.", "A separate calculation of its harmonic spectrum, by frozen waves, found no imaginary mode at its own wavevectors."]}, "run_times": {"this_property": ["r²SCAN DFPT Γ-point phonons with their ground state (8 atoms, 972 k-points): 4.1 min on 16 vCPUs (AMD EPYC)."]}}